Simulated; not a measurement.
{"formula": "MnPt5Ga", "space_group": "P4/mmm", "property": "relaxed structure and formation energy", "method": {"name": "r²SCAN", "program": "our DFT code", "known_error": "On magnetic metals in our tests, it missed measured formation enthalpies by 0.08 eV per atom and volumes by 2% on average. Its competing phases and elements may have used any of our builds. Put on one zero, their energies agreed within 0.13 meV per atom in nine of ten, but about one magnetic run in fifty ended in another state."}, "notes": ["A learned potential took the relaxation's first steps, and DFT finished it. No distortion of lower symmetry was looked for, except any that an order of spins or orbitals brings, so the crystal may be unstable against one.", "The values with spin–orbit coupling rest on a further run, with no atom moved and the spins started along c. All the others leave it out. In our tests on six compounds, our DFT code and VASP differed by 0.01 eV per atom on average in the coupling's effect on the formation energy.", "The hull is built from a list of measured and predicted phases of these elements, in the same method. Most of those were relaxed by a learned potential and then loosely by DFT, which in a few left the potential's cell as it was.", "In our tests the cohesive energies of 22 transition metals missed by 0.4 eV per atom on average, and a compound carries its elements' errors in proportion.", "The states at the Fermi level are averaged over about 0.1 eV.", "A label such as Pt1 counts that element's sites, in the structure's order.", "The formation energy is relative to antiferromagnetic δ-Mn (lower in r²SCAN than its usual form), fcc Pt and α-Ga.", "Our list of phases has no other structure of this formula, so none was compared.", "r²SCAN can give a metal moments that are too large, or that the real one lacks, and can choose the wrong order."], "structure": {"cell": {"a": 3.903, "c": 7.225}, "sites": [["Mn", "1a", 0, 0, 0], ["Pt", "1c", 0.5, 0.5, 0], ["Pt", "4i", 0, 0.5, 0.2735], ["Ga", "1d", 0.5, 0.5, 0.5]], "relaxed_in": "r²SCAN", "before_relaxation": {"source": "a calculated one from the Alexandria database", "space_group": "P4/mmm", "cell": {"a": 3.921, "c": 7.309}, "sites": [["Mn", "1a", 0, 0, 0], ["Pt", "1c", 0.5, 0.5, 0], ["Pt", "4i", 0, 0.5, 0.2711], ["Ga", "1d", 0.5, 0.5, 0.5]]}}, "values": {"formation_energy_eV_per_atom": -0.471, "energy_above_hull_meV_per_atom": 70, "cohesive_energy_eV_per_atom": 5.4, "band_gap_eV": 0.0, "states_at_fermi_level_per_eV_per_atom": 0.69, "unenhanced_sommerfeld_coefficient_mJ_per_K2_per_mol_of_atoms": 1.62, "density_g_per_cm3": 16.6, "volume_Å3_per_atom": 15.72, "magnetic_order": "ferromagnetic", "kind_of_order_is_decided_in_this_method": true, "net_moment_μB_per_formula_unit": 4.3, "formation_energy_with_spin_orbit_eV_per_atom": -0.44, "band_gap_with_spin_orbit_eV": 0.0, "states_at_fermi_level_with_spin_orbit_per_eV_per_atom": 0.73, "dimensions_of_bonding": 3, "is_polar": false, "nearest_neighbours_Å": {"Pt–Ga": 2.55, "Mn–Pt": 2.76}, "neighbours": {"Mn": "12 Pt (4 at 2.76 and 8 at 2.78 Å) [cuboctahedron]", "Pt1": "4 Mn at 2.76 Å and 8 Pt at 2.78 Å [cuboctahedron]", "Pt2": "2 Ga at 2.55 Å, 7 Pt (4 at 2.76, 2 at 2.78 and 1 at 3.27 Å) and 2 Mn at 2.78 Å", "Ga": "8 Pt at 2.55 Å [cube]"}, "shortest_distances_of_other_pairs_Å": {"Mn–Mn": 3.9, "Ga–Ga": 3.9}, "lowest_mixture_of_other_formulas": [{"formula": "MnPt3", "space_group": "Pm-3m", "share_of_atoms": 0.571, "formation_energy_eV_per_atom": -0.515, "structure_is_from": "the Materials Project"}, {"formula": "Pt2Ga", "space_group": "Pnma", "share_of_atoms": 0.429, "formation_energy_eV_per_atom": -0.576, "structure_is_by_analogy": true}], "energy_above_that_mixture_meV_per_atom": 70}, "run_times": {"relaxation_and_ground_state": ["The learned potential PET-OMat, first guess at the structure, which DFT may not use (7 atoms): 8 s on 4 vCPUs (AMD EPYC).", "Our DFT code, r²SCAN single point, 10 runs (spin-polarised): from 17 s (7 atoms, 72 k-points) to 1.8 min (7 atoms, 810 k-points) on 4 vCPUs (Intel Xeon), summing to 7.2 min.", "Our DFT code, r²SCAN single point, 5 runs (spin-polarised): from 13 s (14 atoms, 192 k-points, light settings) to 48 s (28 atoms, 196 k-points) on 16 vCPUs (Intel Xeon), summing to 2.8 min.", "Our DFT code, r²SCAN relaxation, 5 runs (spin-polarised): from 17 s (7 atoms, 384 k-points, 5 steps) to 67 s (14 atoms, 400 k-points, 5 steps) on 16 vCPUs (Intel Xeon), summing to 3.5 min.", "Our DFT code, r²SCAN single point with band energies (7 atoms, 784 k-points, bands at 205 k-points, spin-polarised): 18 s on 16 vCPUs (Intel Xeon).", "Our DFT code, r²SCAN single point with density of states (7 atoms, 216 k-points, 1,728-point k-mesh for the density of states, spin-polarised): 13 s on 16 vCPUs (Intel Xeon).", "Our DFT code, r²SCAN+SOC single point with density of states (7 atoms, 216 k-points, 1,728-point k-mesh for the density of states): 40 s on 16 vCPUs (Intel Xeon).", "Together these used 2.5 vCPU-hours."]}}